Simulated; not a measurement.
{"formula": "LiSrY2(BO3)3", "space_group": "P321", "property": "Bader charges", "method": {"name": "r²SCAN, with Bader's analysis of the density", "program": "our DFT code", "known_error": "In our tests on over 100 crystals, our DFT code's and VASP's mean charges of an element differed by 0.01 e in the median, and by about 0.3 e at most, in perchlorates, where our DFT code's match a calculation with all the electrons."}, "notes": ["A Bader charge is not an oxidation state: in a salt it's usually smaller, and in an alloy it also counts how the atoms share the space.", "Our own script averages the atoms' charges, and gives any maximum of the density on a bond between two like atoms of a non-metal or metalloid to those atoms.", "The remaining notes are on the crystal's structure and ground state.", "The gap in r²SCAN is typically 20 to 30% too narrow, by our tests."], "values": {"mean_charges_e": {"Li": 0.9, "Sr": 1.66, "Y": 2.3, "B": 2.41, "O": -1.6}, "mean_basin_volumes_Å3": {"Li": 2.8, "Sr": 16.4, "Y": 12.2, "B": 1.7, "O": 15.5}}, "structure": {"cell": {"a": 10.323, "c": 6.387}, "sites": [["Li", "3e", 0.4937, 0, 0], ["Sr", "3f", 0.4922, 0, 0.5], ["Y", "6g", 0.1709, 0.815, 0.8626], ["B", "1a", 0, 0, 0], ["B", "2d", "1/3", "2/3", 0.8359], ["B", "6g", 0.1855, 0.8064, 0.3038], ["O", "3e", 0.8682, 0, 0], ["O", "6g", 0.0707, 0.3592, 0.1883], ["O", "6g", 0.0768, 0.6847, 0.1928], ["O", "6g", 0.1803, 0.5866, 0.8379], ["O", "6g", 0.1994, 0.3951, 0.515]], "relaxed_in": "r²SCAN", "starting_structure": "a calculated one from the Materials Project"}, "ground_state": {"method": "r²SCAN", "program": "our DFT code", "energy_above_hull_meV_per_atom": 0, "magnetic_order": "none"}, "notes_on_the_results": {"notes": ["The basins leave out 4% of the cell, where the density is under 0.001 electrons per bohr³."]}, "run_times": {"this_property": ["Our DFT code, r²SCAN single point with Bader charges (48 atoms, 72 k-points): 21 s on 16 vCPUs (AMD EPYC)."]}}